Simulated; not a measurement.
{"formula": "MgF2", "space_group": "I4_1/amd", "property": "electronic permittivity and Born charges", "method": {"name": "HSE06 perturbation theory, with the ions held, on the structure from r²SCAN", "program": "dft", "known_error": "In our tests of HSE06 on 19 crystals without moments, the electronic permittivity was typically 2% from the measured one, and at worst 35% too low."}, "notes": ["The indices and the reflectance, at normal incidence, hold well below the gap and above the vibrations, and the polarisability is by Clausius and Mossotti's relation. A single permittivity is a mean over directions, and the single index and the reflectance follow from the mean electronic permittivity. The principal indices are listed lowest first, and the birefringence is their spread.", "Tensors have x along a and y in the plane of a and b, and a Born tensor is that of the atom at its site's listed position, with a row for each direction of the field.", "The structure's stability wasn't tested in HSE06.", "The remaining notes are on the crystal's structure and ground state.", "The gap of a halide in r²SCAN is typically 25 to 35% too narrow, by our tests."], "values": {"electronic_permittivity": 1.83, "refractive_index": 1.35, "principal_refractive_indices": [1.35, 1.35, 1.358], "birefringence": 0.008, "reflectance_below_the_gap": 0.022, "electronic_polarisability_Å3_per_formula_unit": 1.86, "electronic_permittivity_tensor": [[1.82, 0, 0], [0, 1.82, 0], [0, 0, 1.84]], "born_charges_e": [{"site": "Mg", "mean": 1.98, "tensor": [[1.97, 0, 0], [0, 1.97, 0], [0, 0, 2.01]]}, {"site": "F", "mean": -0.99, "tensor": [[-0.73, 0, 0], [0, -1.24, 0], [0, 0, -1.0]]}]}, "measured": ["Measured on MgF2 (rutile, P42/mnm): electronic permittivity 1.9.", "Measured on MgF2 (rutile, P42/mnm): electronic permittivity 1.91.", "Measured on MgF2 (P42/mnm): refractive index 1.38 (approximate).", "Measured on MgF2 (P42/mnm): refractive index 1.378 (293 K).", "Measured on MgF2 (P42/mnm): refractive index 1.39 (at 500 nm, wavelength approximate).", "Measured on MgF2 (P42/mnm): size of the birefringence 0.012 (single crystal, at 589.3 nm).", "Measured on MgF2 (P42/mnm): size of the birefringence 0.012 (single crystal, green light, optically positive)."], "structure": {"origin_choice": 2, "cell": {"a": 3.879, "c": 9.546}, "sites": [["Mg", "4a", 0, 0.75, 0.125], ["F", "8e", 0, 0.25, 0.0861]], "relaxed_in": "r²SCAN", "starting_structure": "a calculated one from the Alexandria database"}, "ground_state": {"method": "r²SCAN", "program": "dft", "energy_above_hull_meV_per_atom": 41, "magnetic_order": "none"}, "notes_on_the_results": {"notes": ["The remaining notes are on the crystal's structure and ground state.", "The crystal lies 41 meV per atom above another structure of this formula, one from the Materials Project in space group P4_2/mnm."]}, "run_times": {"this_property": ["HSE06 single point (6 atoms, 32 k-points): 5 s on 16 vCPUs (Intel Xeon).", "HSE06 DFPT permittivity and Born charges with their ground state (6 atoms, 32 k-points, further k-points of its own for the field's response): 10 s on 16 vCPUs (AMD EPYC).", "Together these used 4.0 vCPU-minutes."]}}